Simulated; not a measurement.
{"formula": "PbBi2S4", "space_group": "Pnma", "property": "refractive index and optical absorption", "method": {"name": "r²SCAN+rVV10 by independent particles, moved to HSE06's gap, without excitons, local fields, phonons or spin–orbit coupling", "program": "dft", "known_error": "In our tests on 54 crystals with direct gaps over 1.2 eV, it missed the refractive index measured below the gap by 3% on average, while Abbe numbers were about a quarter too high, and absorption near the edge was often only half the measured."}, "notes": ["If p, d or f levels of Pb and Bi form a band edge, spin–orbit coupling mixes them, which can brighten a weak or forbidden transition, though not one that parity forbids, and can shrink the spread between polarisations.", "The onsets share the error of HSE06's gap. In our tests on 56 compounds of Tl, Pb or Bi, HSE06 without spin–orbit coupling missed the measured gap by 0.5 eV on average, and was usually too wide.", "Coordinates of k are in the reciprocal axes of the conventional cell.", "The remaining notes are on the crystal's structure and ground state.", "The ground state's band edges weren't searched for again with spin–orbit coupling, so its gap with that may be too wide. The ground state's two gaps alone don't show whether spin–orbit coupling has inverted the bands.", "Without spin–orbit coupling, the gap in r²SCAN+rVV10 of a compound of Pb, Bi or Po can be far wider than the real one, as it is in PbTe and Bi₂Te₃.", "With spin–orbit coupling a gap in r²SCAN+rVV10 is usually too narrow, unless the bands are inverted, so it needn't be nearer the real one than the gap without."], "caution": "Some of these results are doubtful; see the notes after them.", "values": {"refractive_index_at_long_wavelengths": 3.56, "electronic_permittivity": 12.7, "refractive_index_at_589_nm": 4.55, "refractive_index_at_589_nm_by_polarisation": {"along a": 4.5, "along b": 4.61, "along c": 4.54}, "birefringence_at_long_wavelengths": 0.133, "birefringence_at_589_nm": 0.108, "abbe_number": null, "onset_of_direct_absorption_at_1_per_μm_eV": 1.91, "onset_above_band_gap_eV": 0.38, "onset_of_direct_absorption_at_10_per_μm_eV": 2.28, "direct_absorption_at_589_nm_per_μm": 3.2, "efficiency_of_an_ideal_solar_cell_0.5_μm_thick_by_direct_absorption_percent": 19.6}, "structure": {"cell": {"a": 11.846, "b": 4.062, "c": 14.552}, "sites": [["Pb", "4c", 0.2426, 0.25, 0.1532], ["Bi", "4c", 0.0699, 0.25, 0.8924], ["Bi", "4c", 0.0943, 0.25, 0.3978], ["S", "4c", 0.0146, 0.25, 0.2139], ["S", "4c", 0.0587, 0.25, 0.5904], ["S", "4c", 0.2653, 0.25, 0.8006], ["S", "4c", 0.3433, 0.25, 0.5148]], "relaxed_in": "r²SCAN+rVV10", "starting_structure": "a measured one from the Crystallography Open Database"}, "ground_state": {"method": "r²SCAN+rVV10", "program": "dft", "energy_above_hull_meV_per_atom": 0, "magnetic_order": "none"}, "notes_on_the_results": {"notes": ["Every transition is moved up by 0.30 eV, which makes the least direct gap 1.64 eV, as in HSE06. The band gap in HSE06 is 1.53 eV, and without phonons nothing is absorbed between the two.", "The transition across r²SCAN+rVV10's least direct gap, at a point near k = (0.39, 0, 0), is weak: its Kane energy 2|p|²/m is 0.05 eV, as a mean over polarisations (0.00 along a, 0.00 along b and 0.14 along c). The first transition at that point whose mean Kane energy is 1 eV or more lies 0.23 eV higher.", "Some polarisation reaches 1 per μm at 1.85 eV, and at 2.11 eV all of them do, a spread of 0.26 eV. By axis, it is first reached at 1.92 eV along a, 2.11 eV along b and 1.85 eV along c.", "Up to 9 eV, the mean ε₂, smoothed by 0.1 eV, has a peak of 26 at 3.4 eV.", "Light of 589 nm lies above the direct gap, so the index there is the real part of a complex one, which we haven't tested and which can change fast with the wavelength. The mean index rises by 0.6835 from 656 to 486 nm, for an Abbe number of 5.2, which doesn't count, since the crystal absorbs at or near those wavelengths.", "Sunlight (AM1.5G) offers 28.1 mA/cm² above the band gap of 1.53 eV, of which a film 500 nm thick on a mirror, with no reflection at its front, absorbs 17.5 by direct transitions. With only the radiative loss of a perfect absorber with that gap, a film's efficiency would be 19.6%.", "Spin–orbit coupling, which is left out, narrows the least direct gap by 0.46 eV, and may move the onsets by as much. The absorption at 589 nm could then be much stronger. A solar cell's efficiency could be far from this one.", "The remaining notes are on the crystal's structure and ground state.", "An estimate puts this formula's other structure higher. It rests on a stored DFT result in the DFT code's r²SCAN, shifted by a fit to the scale of the DFT code's r²SCAN+rVV10. Only the shift depends on a structure that a learned potential relaxed."]}, "run_times": {"this_property": ["HSE06 single point with band energies (28 atoms, 12 k-points, bands at 9 k-points): 77 s on 32 vCPUs (Intel Xeon).", "r²SCAN+rVV10 single point with independent-particle optics (28 atoms, 24 k-points, 263 bands, k·p interpolation between the k-points): 3.2 min on 4 vCPUs (AMD EPYC).", "r²SCAN+rVV10 single point with independent-particle optics (28 atoms, 24 k-points, 1 k-point for the optics, 42 empty bands): 25 s on 16 vCPUs (AMD EPYC).", "Together these used 61 vCPU-minutes."]}}